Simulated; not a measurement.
{"formula": "Rb3Ac3NpS8", "space_group": "R-3m", "property": "Bader charges", "method": {"name": "r²SCAN+rVV10, with Bader's analysis of the density", "program": "our DFT code", "known_error": "In our tests on over 100 crystals, our DFT code's and VASP's mean charges of an element differed by 0.01 e in the median, and by about 0.3 e at most, in perchlorates, where our DFT code's match a calculation with all the electrons."}, "notes": ["Sites are numbered by element in the order of the structure's list, and are given only where an element's atoms differ by 0.05 e or more.", "A Bader charge is not an oxidation state: in a salt it's usually smaller, and in an alloy it also counts how the atoms share the space.", "Our own script averages the atoms' charges, and gives any maximum of the density on a bond between two like atoms of a non-metal or metalloid to those atoms.", "The values leave out spin–orbit coupling.", "The remaining notes are on the crystal's structure and ground state.", "A partly filled 5f shell has several states in r²SCAN, and a calculation can end in one that is up to 0.1 eV per atom above the lowest, with another gap and another ranking of the magnetic orders.", "The ground state's moments on neptunium are the spins alone, without the orbital moments that spin–orbit coupling brings. The real moments on neptunium, and their order, may be quite different, or they may vanish.", "r²SCAN puts the filled 5f levels of neptunium too high and the empty ones too low, so the real gap may be much wider than r²SCAN's.", "With spin–orbit coupling a gap in r²SCAN+rVV10 is usually too narrow, so it needn't be nearer the real one than the gap without.", "r²SCAN+rVV10 can choose the wrong magnetic order, or give one to a crystal that really has none."], "caution": "The crystal's structure or ground state is in some doubt; see the notes after the results.", "structure": {"cell": {"a": 8.684, "c": 23.098}, "sites": [["Rb", "9d", 0.5, 0, 0.5], ["Ac", "9e", 0.5, 0, 0], ["Np", "3a", 0, 0, 0], ["S", "6c", 0, 0, 0.2642], ["S", "18h", 0.1531, 0.8469, 0.0642]], "relaxed_in": "r²SCAN+rVV10", "starting_structure": "a calculated one from the Alexandria database"}, "values": {"mean_charges_e": {"Rb": 0.82, "Ac": 2.07, "Np": 2.07, "S": -1.34}, "charges_of_unlike_sites_e": {"S1": -1.42, "S2": -1.31}, "mean_basin_volumes_Å3": {"Rb": 29.0, "Ac": 25.5, "Np": 19.6, "S": 36.6}}, "ground_state": {"method": "r²SCAN+rVV10", "program": "our DFT code", "energy_above_hull_meV_per_atom": 44, "magnetic_order": "ferromagnetic", "kind_of_order_is_decided_in_this_method": false}, "notes_on_the_results": {"notes": ["The basins leave out 5% of the cell, where the density is under 0.001 electrons per bohr³.", "The remaining notes are on the crystal's structure and ground state.", "The magnetic order is undecided, since the lowest states are too close to rank with confidence."]}, "run_times": {"this_property": ["Our DFT code, r²SCAN+rVV10 single point with Bader charges (15 atoms, 98 k-points, spin-polarised): 63 s on 16 vCPUs (Intel Xeon)."]}}